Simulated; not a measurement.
{"formula": "NiPdPt", "space_group": "Cmcm", "property": "band gap", "method": {"name": "HSE06, without phonons or spin–orbit coupling", "program": "dft", "known_error": "In our tests HSE06 closed several narrow gaps, of up to 0.3 eV, and an optical one of 0.75 eV. A zero can also be false where the real crystal has a lower symmetry."}, "notes": ["The remaining notes are on the crystal's structure and ground state.", "r²SCAN can give a metal moments that are too large, or that the real one lacks, and can choose the wrong order."], "values": {"band_gap_eV": 0.0}, "structure": {"cell": {"a": 2.706, "b": 15.435, "c": 3.99}, "sites": [["Ni", "4c", 0, 0.0455, 0.25], ["Pd", "4c", 0, 0.2058, 0.25], ["Pt", "4c", 0, 0.3924, 0.25]], "relaxed_in": "r²SCAN", "starting_structure": "a calculated one from the Alexandria database"}, "ground_state": {"method": "r²SCAN", "program": "dft", "energy_above_hull_meV_per_atom": 46, "band_gap_eV": 0.0, "band_gap_with_spin_orbit_eV": 0.0, "magnetic_order": "ferromagnetic"}, "notes_on_the_results": {"notes": ["Neither spin has a gap at the Fermi level in HSE06."]}, "run_times": {"this_property": ["HSE06 single point with band energies (6 atoms, 200 k-points, bands at 14 k-points, spin-polarised): 38 s on 16 vCPUs (AMD EPYC).", "HSE06 single point (6 atoms, 200 k-points, spin-polarised): 28 s on 16 vCPUs (AMD EPYC).", "Together these used 18 vCPU-minutes."]}}